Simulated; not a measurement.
{"formula": "CsPbYBr6", "space_group": "P312", "property": "refractive index and optical absorption", "method": {"name": "r²SCAN with spin–orbit coupling, by independent particles, with the shift that would give HSE06's gap without the coupling, and without excitons, local fields or phonons", "program": "dft", "known_error": "In our tests it missed 15 measured gaps of compounds of Tl, Pb or Bi by 0.4 eV on average, mostly too low, and eight refractive indices were 4% too high."}, "notes": ["Each transition is smeared by 0.1 eV, which limits how well an onset is placed.", "In our tests on five halides of Tl or Pb, HSE06's gap with the coupling was 0.4 to 1.0 eV narrower than the measured one.", "The remaining notes are on the crystal's structure and ground state.", "The gap of a halide in r²SCAN+rVV10 is typically 25 to 35% too narrow, by our tests.", "With spin–orbit coupling a gap in r²SCAN+rVV10 is usually too narrow, so it needn't be nearer the real one than the gap without."], "values": {"refractive_index_at_long_wavelengths": 1.84, "electronic_permittivity": 3.4, "refractive_index_at_589_nm": 1.91, "refractive_index_at_589_nm_by_polarisation": {"across c": 1.92, "along c": 1.87}, "birefringence_at_long_wavelengths": 0.041, "birefringence_at_589_nm": 0.052, "abbe_number": 18, "onset_of_direct_absorption_at_1_per_μm_eV": 3.95, "onset_above_band_gap_eV": 0.01, "onset_of_direct_absorption_at_10_per_μm_eV": 4.1, "direct_absorption_at_589_nm_per_μm": 0, "efficiency_of_an_ideal_solar_cell_0.5_μm_thick_by_direct_absorption_percent": 0.0}, "structure": {"cell": {"a": 7.639, "c": 7.369}, "sites": [["Cs", "1a", 0, 0, 0], ["Pb", "1d", "1/3", "2/3", 0.5], ["Y", "1f", "2/3", "1/3", 0.5], ["Br", "6l", 0.3928, 0.0214, 0.7263]], "relaxed_in": "r²SCAN+rVV10", "starting_structure": "a calculated one from the Alexandria database"}, "ground_state": {"method": "r²SCAN+rVV10", "program": "dft", "energy_above_hull_meV_per_atom": 47, "magnetic_order": "none"}, "notes_on_the_results": {"notes": ["Every transition is moved up by 0.51 eV, which without the coupling would make the least direct gap 4.86 eV, as in HSE06. The coupling narrows r²SCAN's least direct gap by 0.90 eV, to 3.44 eV, which the shift makes 3.95 eV. It narrows r²SCAN's band gap by 0.91 eV, and the same change turns the 4.85 eV in HSE06 into 3.94 eV.", "The polarisations' onsets lie close together: their spread, from where one reaches 1 per μm to where all do, is 0.05 eV.", "Up to 11 eV, the mean ε₂, smoothed by 0.1 eV, has peaks of 2.9 at 4.3 eV, 3.4 at 5.1 eV, 4.1 at 6.0 eV and 3.6 at 7.7 eV.", "Without the coupling, by the same functional and shift, absorption would reach 1 per μm at 4.86 eV, which is 0.01 eV above its band gap of 4.85 eV; the spread between polarisations would be 0.11 eV; the index at 589 nm would be 1.88; the Abbe number would be 21.5; a film's efficiency would be 0.0%."]}, "run_times": {"this_property": ["r²SCAN single point, 2 runs (9 atoms): 6 s (3×3×3 k-mesh) and 9 s (5×5×5 k-mesh) on 4 vCPUs (AMD EPYC).", "r²SCAN single point with band energies, 2 runs (9 atoms, 3×3×3 k-mesh): 9 s (bands at 8 k-points) and 14 s (bands at 40 k-points) on 4 vCPUs (AMD EPYC).", "HSE06 single point with band energies (9 atoms, 3×3×3 k-mesh, bands at 5 k-points): 24 s on 16 vCPUs (AMD EPYC).", "r²SCAN+SOC single point with band energies (9 atoms, 3×3×3 k-mesh, with a search for the band edges over many further k-points): 17 s on 16 vCPUs (AMD EPYC).", "r²SCAN+SOC single point with independent-particle optics (9 atoms, 4×4×4 k-mesh, 16×16×16 k-mesh for the optics, 212 bands): 8.5 min on 16 vCPUs (AMD EPYC).", "r²SCAN single point with independent-particle optics (9 atoms, 4×4×4 k-mesh, 16×16×16 k-mesh for the optics, 106 bands): 96 s on 16 vCPUs (AMD EPYC).", "r²SCAN single point with independent-particle optics (9 atoms, 4×4×4 k-mesh, 106 bands, k·p interpolation between the k-points): 44 s on 4 vCPUs (AMD EPYC).", "Together these used 3.0 vCPU-hours."]}}